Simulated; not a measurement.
{"formula": "Ca2Ni2Ga", "space_group": "Immm", "property": "electric field gradients and quadrupole couplings", "method": {"name": "r²SCAN", "program": "our DFT code", "known_error": "In our tests on 74 crystals, 83 quadrupole couplings of various elements lay typically 10% from the measured ones, and within 25% four times in five, though small ones can be far off."}, "notes": ["The gradients are for atoms at rest. Vzz is the tensor's principal value of largest size. A coupling is the size of eQVzz/h, for the isotope's tabulated quadrupole moment Q (Stone, IAEA, INDC(NDS)-0833, 2021).", "The gradient at Ni is less sure than the known error says. In our repeats of gradients over 0.3 × 10²¹ V/m² that passed our other checks, our DFT code's and VASP's sizes differed by over a quarter at 17 of 48 sites of Ni and 12 of 44 of Ir, against 4% of all others."], "caution": "Some of these results are doubtful; see the notes after them.", "structure": {"cell": {"a": 4.038, "b": 5.344, "c": 8.935}, "sites": [["Ca", "4i", 0, 0, 0.3073], ["Ni", "4g", 0, 0.2436, 0], ["Ga", "2b", 0, 0.5, 0.5]], "relaxed_in": "r²SCAN", "starting_structure": "a calculated one from the Open Quantum Materials Database"}, "values": {"sites": {"Ca": {"Vzz_1e21_V_per_m2": -2.41, "asymmetry": 0.57, "isotope": "43Ca", "quadrupole_coupling_size_MHz": 2.38, "highest_NQR_line_MHz": 0.493}, "Ni": {"Vzz_1e21_V_per_m2": -4.47, "asymmetry": 0.2, "isotope": "61Ni", "quadrupole_coupling_size_MHz": 17.5, "highest_NQR_line_MHz": 8.81}, "Ga": {"Vzz_1e21_V_per_m2": 8.23, "asymmetry": 0.44, "Vzz_axis": "along c", "isotope": "69Ga", "quadrupole_coupling_size_MHz": 34.0, "highest_NQR_line_MHz": 17.6}}}, "ground_state": {"method": "r²SCAN", "program": "our DFT code", "energy_above_hull_meV_per_atom": 1, "magnetic_order": "none"}, "notes_on_the_results": {"notes": ["By Löwdin's projections, Ga's p orbital along the axis of Vzz holds 0.93 electrons, and the two across it 0.92 each on average. These counts move charge from anions to cations, so they compare only between sites with like neighbours, and to about 0.03 electron. In our tests an imbalance of under 0.2 electron followed the gradient poorly.", "At Ca and Ni, a coarser mesh of k-points may change the gradient by up to a quarter, or by 0.04 × 10²¹ V/m² where it is small."]}, "run_times": {"this_property": ["Our DFT code, r²SCAN single point with electric field gradients (5 atoms, 4,000 k-points): 16 s on 16 vCPUs (AMD EPYC).", "Our DFT code, r²SCAN single point with electric field gradients (5 atoms, 1,920 k-points): 30 s on 4 vCPUs (AMD EPYC).", "Our DFT code, r²SCAN single point (5 atoms, 864 k-points): 20 s on 4 vCPUs (AMD EPYC).", "Together these used 7.6 vCPU-minutes."]}}